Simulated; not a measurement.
{"title": "H₂O replacing Cl on (*N)₂(*NH)SiCl, on β-Si₃N₄(0001) with 6.0 Cl and 6.0 NH per nm²", "sort": "exchange of an end group", "process": "chemical etching, by neutral molecules or atoms in a vacuum, with no ions, light or solvent", "equation": "(*N)₂(*NH)SiCl + H₂O(g) → (*N)₂(*NH)Si(OH) + HCl(g)", "notation": "A star marks an atom that is bound to the rest of the solid, a dot a dangling bond, and (g) one molecule or atom in the gas.", "surface": "β-Si₃N₄(0001) with 6.0 Cl and 6.0 NH per nm².", "molecules": ["H₂O, water"], "series": [{"series": "A molecule breaks one of a surface atom's bonds (the proton's relay: none; the surface: β-Si₃N₄(0001) with 6.0 Cl and 6.0 NH per nm²; the site: 1; the bond: to Cl; the atom's end groups: Cl; the atom's bonds to the solid: 3)", "what_changes": "the etchant", "here": "H₂O"}, {"series": "A molecule breaks one of a surface atom's bonds (the etchant: H₂O; the proton's relay: none; the atom's end groups: Cl; the atom's bonds to the solid: 3; the kind of bond: an end group's)", "what_changes": "the surface and its site", "here": "β-Si₃N₄(0001) with 6.0 Cl and 6.0 NH per nm²; site 1; (*N)₂(*NH)SiCl; bond to Cl"}], "method": {"slab": "The slab was cut from the bulk crystal, with five atomic planes. Its lowest layers are held at the bulk's places, and their cut bonds are capped with H. Its top was annealed with the learned potential PET-MAD-S 1.6, and r²SCAN+rVV10 then chose among several forms. For this record DFT relaxed all but the 60 held atoms of the slab's 141 (Si₄₅N₆₀H₂₇Cl₉), in a periodic cell of 13.16 by 13.16 Å at 120° (1.50 nm²) that is 25 Å high. The cell's sides and the held atoms' places were set beforehand, with our DFT code, another plane-wave PAW code.", "dft": "Plane-wave PAW DFT in VASP 6.6.1, with a cutoff of 500 eV, the Γ point alone, Gaussian smearing of 0.01 eV and a dipole correction. Each gas is one molecule in a box, at the same cutoff. The PAW datasets are VASP's Cl_h, H_GW, N_GW_new, O_GW_new and Si, whose projectors are applied in real space on slabs. Structures were converged on r²SCAN+rVV10's own forces, to 0.03 eV/Å unless a doubt says otherwise, by our optimiser, in which a learned potential only chooses the next point. Each energy is then a single point from a fresh start, with its total moment held at a whole number. Where a closed shell on a slab had orbitals that polarise easily, or a narrow gap, a start with opposed moments was tried too, and a triplet if that won, if the gap was narrow or, in r²SCAN+rVV10, if one atom had filled and empty levels close together. A molecule with a small gap was tried at other total moments. Other methods began from r²SCAN+rVV10's moments, and on a slab kept an open shell's total. The lowest state is given, and that search can miss a lower one. The values in HSE06-D3(BJ), rev-vdW-DF2 and RPBE are such single points on r²SCAN+rVV10's structures, and not those methods' own minima or saddles. RPBE has no dispersion term, so can put a state that dispersion binds, as it does a large adsorbed molecule, far too high. Short launches in RPBE start each run, seed its spins, and print the charges of r²SCAN+rVV10's orbitals, which they then hold still. Their energies and forces, of which VASP can warn, aren't used. HSE06's exact exchange is on VASP's coarser grid (PRECFOCK = Fast), which by an estimate puts about 1% of such cases off by 0.02 to 0.05 eV, or over 10% of a small value.", "search": "Paths were searched with the potential PET-MAD (PET-MAD-S 1.6, learned from r²SCAN without spin), with D3(BJ) added. From 1 choice of reacting atoms it relaxed 105 poses with the bonds half made, tried to climb from 11 of them to saddles, and drove the bonds from 10 other starts, and found 21 paths, repeats included. 7 of the lowest paths were then tried in DFT. The record gives one that runs downhill from the gas if there is one, and otherwise the lowest, preferring those without side reactions. Each saddle has a negative curvature in DFT, and was followed down on both sides. A lower path, or another reaction altogether, may exist. Any barrier between the gas and the path's start wasn't searched for in DFT. Beside those counts, a second search from 27 new starts, with another learned potential, offered DFT two further paths. The path that is given came from it. The lowest product was also sought by a second search, from new starts.", "clusters": "A value “on a cluster” is the slab's in HSE06-D3(BJ), plus the named method's less HSE06-D3(BJ)'s on H8ClN3OSi, which is cut from each structure around the reacting atoms, with H on its 5 cut bonds. A gas is its own cluster. Those runs are PySCF's, all-electron and scalar-relativistic (X2C), with density fitting and no counterpoise correction. The functionals are in x2c-TZVPPall with added diffuse functions, and the VV10 and rVV10 terms are evaluated on densities that were converged without them. CCSD(T) is on restricted Hartree–Fock orbitals in x2c-TZVPPall, with a frozen core, and without the empty natural orbitals that MP2 and HSE06 hardly fill. MP2 adds those orbitals and the step to x2c-QZVPPall with diffuse functions, without extrapolating. Whatever the cluster leaves out, such as most of a molecule's binding by dispersion, stays the hybrid's. As a test of the cut, the change from r²SCAN+rVV10 to HSE06-D3(BJ) in the barrier differs by 0.03 eV between cluster and slab, or 2% of that value. In six steps of deposition, ωB97M-V's values on a cluster lay a mean 0.07 eV (6%) from its values on the whole slab in our DFT code, mostly binding more, and 0.19 eV (25%) for one adsorption.", "zero_point_terms": "They are harmonic, from the vibrations of 9 atoms at and around the reacting bonds, with all the others held. DFT's are from central differences of 0.03 Å, which soften the turning of an X–H, so that a free H₂'s or HF's reads up to about 200i cm⁻¹. "}, "known_errors": ["Where 17 saddles from the same search were set against experiments, mostly for small molecules on silicon and metals, r²SCAN+rVV10's energy from the gas was off by 0.38 eV on average (70% of their mean size), and too low in 16. Against seven measured activation energies of eliminations from silanes, halodisilanes and germanes in the gas, r²SCAN+rVV10 with zero-point terms was off by 0.18 eV on average (8%), and missed our mark on the changes between like reactions (0.28 eV off, or about 100% of their mean size). On those molecules ωB97M-V (7%) and CCSD(T) (5%) met our marks. The highest step of one atom's removal didn't predict the measured activation energies of eight whole etches of Si and SiO₂, and missed our mark. Three of those, all by halogens or their atoms, had a stage for which no path to a stable product was found, and the other five were off by 0.8 eV on average (about 80%). These checks, and any counts of repeated searches, are from calculations in our DFT code, another code. The quickest 26 of 28 steps that were searched afresh in both codes had the same sort of outcome, though in one a search found only a part of the path. Their r²SCAN+rVV10 barriers and other energies differed by a mean 0.018 eV (under 2%), and by at most 0.05 eV but for two reaction energies (0.13 and 0.28 eV), whose searches probably found different products. The other 2 weren't compared.", "In a random 44 steps with a whole barrier, a harder search from another seed moved that by a mean 0.04 eV (3%), and lowered no highest saddle by over 0.05 eV, but in two it found only a barrier 0.3 or 0.5 eV (5 or 48%) higher. Of eight with a partial or stray path, it lowered one by 1.05 eV (75% of those barriers' mean). Of 11 with no barrier, it gave a saddle in one. ", "Energies are electronic ones, extrapolated to no smearing, with no zero-point, thermal or entropy terms and no spin–orbit coupling. They hold for this slab and coverage, and the slab's size wasn't varied for this case."], "reacting_bonds": {"mechanism_searched": "The reacting Si atom gains OH, and the Cl atom from which it parts gains H.", "site_and_mechanism": "directly", "bonds_to_form": ["Si85–O142", "Cl133–H143"], "bonds_to_break": ["O142–H143", "Si85–Cl133"]}, "outcome": "One saddle was found on the path.", "values": [{"quantity": "barrier", "definition": "The energy of the saddle less that of the adsorbed complex. The path itself starts 0.03 eV above the latter, and no barrier between those two was calculated.", "eV": {"r²SCAN+rVV10": 1.3, "CCSD(T) on a cluster": 1.52, "HSE06-D3(BJ)": 1.42, "rev-vdW-DF2": 1.25, "RPBE": 1.79, "ωB97M-V on a cluster": 1.41}, "agreement": "The slab's 3 methods with dispersion span 0.17 eV, or 13% of r²SCAN+rVV10's value.", "zero_point_term_to_add_eV": {"r²SCAN+rVV10": 0.05}}, {"quantity": "saddle's energy from the gas", "definition": "The energy of the saddle less that of the reactants apart. It's negative where the saddle lies below the gas's level.", "eV": {"r²SCAN+rVV10": 1.13, "CCSD(T) on a cluster": 1.37, "HSE06-D3(BJ)": 1.27, "rev-vdW-DF2": 1.1, "RPBE": 1.84, "ωB97M-V on a cluster": 1.26}, "agreement": "The slab's 3 methods with dispersion agree on the sign, and span 0.17 eV, or 15% of r²SCAN+rVV10's value. RPBE, without dispersion, has the same sign as r²SCAN+rVV10.", "zero_point_term_to_add_eV": {"r²SCAN+rVV10": 0.09}}, {"quantity": "reverse barrier", "definition": "The energy of the saddle less that of the path's end.", "eV": {"r²SCAN+rVV10": 1.67, "CCSD(T) on a cluster": 1.86, "HSE06-D3(BJ)": 1.72, "rev-vdW-DF2": 1.57, "RPBE": 2.09, "ωB97M-V on a cluster": 1.72}, "agreement": "The slab's 3 methods with dispersion span 0.15 eV, or 9% of r²SCAN+rVV10's value.", "zero_point_term_to_add_eV": {"r²SCAN+rVV10": 0.07}}, {"quantity": "largest rise", "definition": "Each method's own largest rise from one state to a later one, between the reactants and the products, among the states that it calculated. In r²SCAN+rVV10 it's from the adsorbed complex to the saddle.", "eV": {"r²SCAN+rVV10": 1.3, "CCSD(T) on a cluster": 1.52, "HSE06-D3(BJ)": 1.42, "rev-vdW-DF2": 1.25, "RPBE": 1.84, "ωB97M-V on a cluster": 1.41}, "agreement": "The slab's 3 methods with dispersion span 0.17 eV, or 13% of r²SCAN+rVV10's value.", "zero_point_term_to_add_eV": {"r²SCAN+rVV10": 0.05}}, {"quantity": "adsorption energy", "definition": "The energy of the adsorbed complex less that of the reactants apart. It's negative where the gas binds, before it reacts. Only places near the reacting sites were searched.", "eV": {"r²SCAN+rVV10": -0.17, "CCSD(T) on a cluster": -0.16, "HSE06-D3(BJ)": -0.16, "rev-vdW-DF2": -0.15, "RPBE": 0.05, "ωB97M-V on a cluster": -0.15}, "agreement": "The slab's 3 methods with dispersion agree on the sign, and span 0.02 eV, or 12% of r²SCAN+rVV10's value. RPBE, without dispersion, has the opposite sign to r²SCAN+rVV10.", "zero_point_term_to_add_eV": {"r²SCAN+rVV10": 0.04}}, {"quantity": "reaction energy", "definition": "The energy of the products apart less that of the reactants apart. It's negative where the step releases energy. The surface after was relaxed from this path's end, and may not be in its lowest form.", "eV": {"r²SCAN+rVV10": -0.24, "CCSD(T) on a cluster": -0.21, "HSE06-D3(BJ)": -0.11, "rev-vdW-DF2": -0.18, "RPBE": -0.25, "ωB97M-V on a cluster": -0.17}, "agreement": "The slab's 3 methods with dispersion agree on the sign, and span 0.13 eV, or 54% of r²SCAN+rVV10's value. RPBE, without dispersion, has the same sign as r²SCAN+rVV10.", "zero_point_term_to_add_eV": {"r²SCAN+rVV10": -0.04}}, {"quantity": "reaction energy before anything leaves", "definition": "The energy of the path's end less that of the reactants apart.", "eV": {"r²SCAN+rVV10": -0.55, "CCSD(T) on a cluster": -0.49, "HSE06-D3(BJ)": -0.45, "rev-vdW-DF2": -0.47, "RPBE": -0.25, "ωB97M-V on a cluster": -0.47}, "agreement": "The slab's 3 methods with dispersion agree on the sign, and span 0.10 eV, or 18% of r²SCAN+rVV10's value. RPBE, without dispersion, has the same sign as r²SCAN+rVV10.", "zero_point_term_to_add_eV": {"r²SCAN+rVV10": 0.01}}, {"quantity": "desorption energy of what leaves", "definition": "The energy of the products apart less that of the path's end. It includes the surface's relaxation afterwards, and no barrier to it was searched for.", "eV": {"r²SCAN+rVV10": 0.31, "CCSD(T) on a cluster": 0.28, "HSE06-D3(BJ)": 0.34, "rev-vdW-DF2": 0.29, "RPBE": 0.0, "ωB97M-V on a cluster": 0.3}, "agreement": "The slab's 3 methods with dispersion agree on the sign, and span 0.05 eV, or 16% of r²SCAN+rVV10's value.", "zero_point_term_to_add_eV": {"r²SCAN+rVV10": -0.05}}], "rate_constants": {"about": "log₁₀ of rates in s⁻¹ over one saddle at one site, by harmonic transition-state theory. Each takes its method's energies, and r²SCAN+rVV10's quantum vibrations of the atoms that the zero-point terms cover, with those under 50 cm⁻¹ raised to that. The spread is that of the methods with dispersion. It isn't the whole error, since tunnelling, other paths, anharmonic motion and the other atoms' entropy are left out. None is given where a barrier is too low for the theory, or from a molecule that the method binds by under 3kT. They haven't been checked against measurements, and aren't rates of growth or etching.", "tables": [{"of": "From the gas over the saddle. It's for a free site and an ideal gas at 1 Torr, and holds while adsorbed molecules mostly desorb again. None is given where they would mostly fill the site.", "rates": [{"celsius": 25, "log10_per_second": {"r²SCAN+rVV10": -18.4, "CCSD(T) on a cluster": -22.4, "HSE06-D3(BJ)": -20.7, "rev-vdW-DF2": -17.9, "RPBE": -30.4, "ωB97M-V on a cluster": -20.6}, "spread_in_decades": 4.5}, {"celsius": 250, "log10_per_second": {"r²SCAN+rVV10": -9.8, "CCSD(T) on a cluster": -12.1, "HSE06-D3(BJ)": -11.1, "rev-vdW-DF2": -9.5, "RPBE": -16.7, "ωB97M-V on a cluster": -11.1}, "spread_in_decades": 2.6}, {"celsius": 600, "log10_per_second": {"r²SCAN+rVV10": -5.1, "CCSD(T) on a cluster": -6.5, "HSE06-D3(BJ)": -5.9, "rev-vdW-DF2": -5.0, "RPBE": -9.2, "ωB97M-V on a cluster": -5.9}, "spread_in_decades": 1.5}]}, {"of": "From the adsorbed complex over the saddle. The molecule can desorb instead, so this doesn't rank gases by how readily they react.", "rates": [{"celsius": 25, "log10_per_second": {"r²SCAN+rVV10": -12.3, "CCSD(T) on a cluster": -16.1, "HSE06-D3(BJ)": -14.3, "rev-vdW-DF2": -11.4, "RPBE": null, "ωB97M-V on a cluster": -14.2}, "spread_in_decades": 4.7}]}, {"of": "Backwards from the path's end over the saddle. The molecule can desorb instead, so this doesn't rank gases by how readily they react.", "rates": [{"celsius": 25, "log10_per_second": {"r²SCAN+rVV10": -17.9, "CCSD(T) on a cluster": -21.0, "HSE06-D3(BJ)": -18.6, "rev-vdW-DF2": -16.1, "RPBE": null, "ωB97M-V on a cluster": -18.8}, "spread_in_decades": 4.9}, {"celsius": 250, "log10_per_second": {"r²SCAN+rVV10": -5.4, "CCSD(T) on a cluster": -7.1, "HSE06-D3(BJ)": -5.8, "rev-vdW-DF2": -4.3, "RPBE": null, "ωB97M-V on a cluster": -5.8}, "spread_in_decades": 2.8}, {"celsius": 600, "log10_per_second": {"r²SCAN+rVV10": 1.3, "CCSD(T) on a cluster": 0.2, "HSE06-D3(BJ)": 1.0, "rev-vdW-DF2": 1.9, "RPBE": null, "ωB97M-V on a cluster": 1.0}, "spread_in_decades": 1.7}]}]}, "notes": ["A separate search over sites and conformers found no product of this equation alone that lies more than 0.05 eV below this path's."], "states": {"about": "All of these are r²SCAN+rVV10's, unless a key names another method. An atom's number is its place in the cell, and a bonded neighbour is any atom within about 1.3 times the sum of the covalent radii, which at a saddle can be a mere contact. Energies count from the surface before the step, with any arriving gas far away. An imaginary wavenumber is from DFT's curvature along a direction that the optimiser's model gave, so its size is roughly a lower limit. Stiff vibrations are the harmonic ones above 1300 cm⁻¹, of the atoms around the reacting bonds alone. A slab's gap and edges are those of the whole thin slab at its k-points, surface states and underside included, so they aren't the material's own. Where a molecule has no bound empty level, its LUMO is a state of its box. The dipole is the whole cell's, and is positive where its positive end is on top. Bader's charges are from VASP's smooth valence density, in basins that critic2 found, and in tests lay up to 0.23 e from those of our DFT code (about 6% of Si's, and 10% of H's). ", "in_order": [{"state": "the surface before the step", "is": "a minimum", "lengths_Å": {"Si85–Cl133": 2.07}, "stiff_vibrations_per_cm": [3522], "bonded_neighbours_Å": {"Si85": "N99 1.69, N94 1.71, N79 1.73, Cl133 2.07", "Cl133": "Si85 2.07"}, "bader_charges_e": {"Si85": 3.06, "Cl133": -0.76}, "gap_eV": {"r²SCAN+rVV10": 4.57, "HSE06-D3(BJ)": 4.97}, "band_edges_from_the_vacuum_eV": {"r²SCAN+rVV10": {"highest_filled": -6.42, "lowest_empty": -1.85}, "HSE06-D3(BJ)": {"highest_filled": -7.06, "lowest_empty": -2.09}}, "dipole_e_Å": -1.08}, {"state": "the arriving gas", "is": "a molecule of H₂O", "lengths_Å": {"O142–H143": 0.96}, "stiff_vibrations_per_cm": [1629, 3778, 3882], "bonded_neighbours_Å": {"O142": "H143 0.96, H144 0.96", "H143": "O142 0.96"}, "bader_charges_e": {"O142": -1.25, "H143": 0.62}, "homo_lumo_gap_eV": {"r²SCAN+rVV10": 7.19, "HSE06-D3(BJ)": 7.95}}, {"state": "the adsorbed complex", "is": "a minimum off the path, the lowest that was found with the gas whole, which may lie at another site", "energy_eV": -0.17, "lengths_Å": {"O142–H143": 0.96, "H144–Cl137": 2.51, "O142–Cl141": 3.12}, "stiff_vibrations_per_cm": [1632, 3525, 3747, 3855], "bonded_neighbours_Å": {"Cl137": "Si89 2.08", "Cl141": "Si93 2.05", "O142": "H143 0.96, H144 0.96", "H143": "O142 0.96", "H144": "O142 0.96"}, "bader_charges_e": {"Cl137": -0.77, "Cl141": -0.75, "O142": -1.27, "H143": 0.63, "H144": 0.63, "sum over the atoms from the gas": -0.01}, "gap_eV": {"r²SCAN+rVV10": 4.58, "HSE06-D3(BJ)": 4.97}, "dipole_e_Å": -1.09}, {"state": "the path's start", "is": "a minimum", "energy_eV": -0.14, "lengths_Å": {"Si85–O142": 5.09, "Cl133–H143": 3.36, "O142–H143": 0.96, "Si85–Cl133": 2.07}}, {"state": "the saddle", "is": "a saddle", "energy_eV": 1.13, "lengths_Å": {"Si85–O142": 1.86, "Cl133–H143": 2.01, "O142–H143": 0.98, "Si85–Cl133": 2.57}, "angles_deg": {"H143–O142–Si85": 115, "Cl133–Si85–O142": 69, "O142–H143–Cl133": 114, "Si85–Cl133–H143": 63}, "stiff_vibrations_per_cm": [1497, 3300, 3403, 3512], "bonded_neighbours_Å": {"Si85": "N99 1.73, N94 1.74, N79 1.74, O142 1.86, Cl133 2.57", "Cl133": "Si85 2.57", "O142": "H143 0.98, H144 0.99, Si85 1.86", "H143": "O142 0.98"}, "bader_charges_e": {"Si85": 3.04, "Cl133": -0.71, "O142": -1.43, "H143": 0.68}, "gap_eV": {"r²SCAN+rVV10": 4.56, "HSE06-D3(BJ)": 4.96}, "dipole_e_Å": -1.03}, {"state": "the path's end", "is": "a minimum", "energy_eV": -0.55, "lengths_Å": {"Si85–O142": 1.64, "Cl133–H143": 1.3, "O142–H143": 1.8, "Si85–Cl133": 4.59}, "stiff_vibrations_per_cm": [2630, 3523, 3690], "bonded_neighbours_Å": {"Si85": "O142 1.64, N99 1.69, N94 1.71, N79 1.73", "Cl133": "H143 1.30", "O142": "H144 0.97, Si85 1.64", "H143": "Cl133 1.30"}, "bader_charges_e": {"Si85": 3.14, "Cl133": -0.4, "O142": -1.48, "H143": 0.38}, "gap_eV": {"r²SCAN+rVV10": 4.6, "HSE06-D3(BJ)": 5.0}, "dipole_e_Å": -1.27}, {"state": "the surface after the step", "is": "a minimum", "lengths_Å": {"Si85–O142": 1.63}, "stiff_vibrations_per_cm": [3523, 3775], "bonded_neighbours_Å": {"Si85": "O142 1.63, N99 1.70, N94 1.71, N79 1.73", "O142": "H144 0.96, Si85 1.63"}, "bader_charges_e": {"Si85": 3.14, "O142": -1.48}, "gap_eV": {"r²SCAN+rVV10": 4.59, "HSE06-D3(BJ)": 5.01}, "band_edges_from_the_vacuum_eV": {"r²SCAN+rVV10": {"highest_filled": -6.4, "lowest_empty": -1.81}, "HSE06-D3(BJ)": {"highest_filled": -7.03, "lowest_empty": -2.02}}, "dipole_e_Å": -1.05}, {"state": "the leaving gas", "is": "a molecule of HCl", "lengths_Å": {"Cl133–H143": 1.28}, "stiff_vibrations_per_cm": [2972], "bonded_neighbours_Å": {"Cl133": "H143 1.28", "H143": "Cl133 1.28"}, "bader_charges_e": {"Cl133": -0.28, "H143": 0.28}, "homo_lumo_gap_eV": {"r²SCAN+rVV10": 7.8, "HSE06-D3(BJ)": 8.31}}]}, "structures": {"about": "Positions in Å of the reacting groups and the atoms that hold them, with the vacuum along +z. The minima and saddles are r²SCAN+rVV10's. The slab is periodic in its plane, so two bonded atoms may be printed a cell apart.", "the path's start": "N79 1.98 1.38 11.55; Si85 1.54 2.23 12.98; N94 2.19 3.80 13.06; N99 -0.14 2.39 12.92; Cl133 2.05 1.35 14.79; O142 -0.12 -0.03 17.24; H143 0.59 0.45 17.69; H144 0.14 -0.02 16.31", "the saddle": "N79 1.92 1.34 11.61; Si85 1.47 2.11 13.11; N94 2.19 3.70 13.16; N99 -0.17 2.62 12.86; Cl133 3.08 1.33 14.95; O142 0.69 0.81 14.18; H143 1.25 0.50 14.93; H144 -0.27 0.90 14.40", "the path's end": "N79 1.97 1.38 11.53; Si85 1.53 2.21 12.99; N94 2.20 3.78 13.10; N99 -0.15 2.40 12.90; Cl133 3.79 0.78 16.71; O142 1.94 1.39 14.35; H143 3.00 1.25 15.80; H144 1.54 0.51 14.37"}, "notes_on_the_results": {"doubts": ["The crystal's own narrow channels run straight through the slab, to its held back. Its lowest empty level lies at its back."]}, "run_times": ["search for the step's paths with the learned potential PET-MAD and D3(BJ) (144 atoms): 1,770 s on 16 vCPUs (AMD EPYC).", "starts for a second search with the learned potential PET-MAD and D3(BJ) (144 atoms): 612 s on 8 vCPUs (AMD EPYC).", "searches for saddles and their ends with a learned potential, and not DFT (144 atoms): 53 s on one shared H100.", "single points on a second search's paths with the learned potential PET-MAD and D3(BJ) (144 atoms): 110 s on 4 vCPUs (AMD EPYC).", "search for the lowest product with the learned potential PET-MAD and D3(BJ) (144 atoms): 433 s on 16 vCPUs (AMD EPYC).", "first guesses at the step's saddles with the learned potential PET-MAD and D3(BJ) (144 atoms): 378 s on 16 vCPUs (Intel Xeon).", "relaxations with a learned potential, and not DFT (142 atoms): 12 s on one shared H100.", "checks of the proposed structures with the learned potential PET-MAD and D3(BJ) (144 atoms): 28 s on 8 vCPUs (Intel Xeon).", "single points of a molecule or a capped cluster in HSE06-D3(BJ), ωB97M-V, r²SCAN+rVV10, in a triple-zeta basis, in PySCF, 7 runs (2 to 14 atoms): 9 to 94 s each on 8 vCPUs (AMD EPYC, Intel Xeon).", "CCSD(T) of a molecule or a capped cluster in a triple-zeta basis, with MP2 in a quadruple-zeta one, in PySCF, 7 runs (2 to 14 atoms): 6 to 180 s each on 8 vCPUs (AMD EPYC, Intel Xeon)."]}